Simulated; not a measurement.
{"fragment": "Ir(cyclo[CCHCHCHCH])", "formula": "IrC5H4", "covered_by": "AlCl*, 5 in the cell, or 4.9 a nm²", "face": "IrAl(110)", "about": "Part of a network of reactions for the thermal atomic layer deposition of IrAl on itself. The slab was cut from the crystal at rev-vdW-DF2's lattice (a = 3.006 Å), and is 6.5 Å thick, with its lowest 50% of atoms held and Al and Ir outermost. In rev-vdW-DF2 it had the lowest surface energy, by only 1 to 3%, of 8 endings of 5 low-index faces that aren't polar, each in its smallest cell, at chemical potentials midway between those of the film's equilibria with its two neighbouring solids. In rev-vdW-DF2's tests of this slab with Cl, CO and an adatom, a finer k-mesh than the energies' moved an energy of adsorption by up to 0.04 eV (2.2%), a wider cell (where the site was the same) by 0.02 eV (1.0%), and more held layers by 0.08 eV (4.1%), where the percentages are of those energies' mean size.", "method": "Plane-wave PAW DFT in our DFT code. rev-vdW-DF2 made the structures and vibrations, from starts that learned potentials proposed, and r²SCAN+rVV10, optB88-vdW and RPBE are single points on those structures. optB88-vdW is close kin to rev-vdW-DF2, so their agreement shows little. RPBE has no dispersion, so it binds large fragments too weakly, to the slab and to each other. A star marks what is adsorbed. Energies are electronic, with no zero-point energy unless they say so. PET-MAD ran with D3 dispersion. The slab is Al32Ir32, with its lowest 32 atoms held, in a cell of 1.02 nm² by 25 Å, with a dipole correction. Its k-mesh is 2×2 shifted for structures and 3×3 for energies, which are extrapolated from a Gaussian smearing of 0.2 eV. Each energy had a search for lower electronic states. rev-vdW-DF2's also tested for a magnet, and the other methods have spin only where it found one. In a bond or a structure the slab's atoms are marked (s) and the layer's (l), and z is from the slab's highest atom under the layer alone. Atoms count as bonded within 1.22 times the sum of their covalent radii plus 0.1 Å, and hollows of different stacking aren't told apart. Wavenumbers are with the slab held still, so by the reduced mass the stretch of a bond to one of its atoms is too low, by up to about half where that atom is much the lighter. The layer is held still too, so the stretch of a heavy atom's bond to one of its light atoms can be several times too low. The layer's copies are spectators, and whatever the equation names is added to them. Every structure has that same count, which stay whole on the slab but are arranged anew, and its energy is taken against the layer alone, as its own search arranged it, which needn't be the lowest way. What is added can squeeze the spectators into the rest of a small cell, which can cost more than on a wide face at this coverage. Only a metal atom that is added, bare or in a complex, may bond to spectators, and not if one of its ligands is their like. Any other bond to one counts as another species, and so as another step. Whether such a layer would form, or last at a process's temperature, isn't tested here.", "the_layer_alone_in_rev-vdW-DF2": {"copies_by_their_bonds": {"Al to 2 Al and 2 Ir": 5}, "contacts_of_bonding_length_between_copies": {"Al–Cl": 1}}, "known_errors": ["Against 9 binding energies of H, O and small molecules on Ru, Rh and Ir, derived from measurements, the mean absolute error was 0.33 eV (29% of the mean size) in rev-vdW-DF2, 0.49 (43%) in r²SCAN+rVV10, 0.33 (29%) in optB88-vdW and 0.29 (25%) in RPBE. In rev-vdW-DF2, all of them were too strong. RPBE's error is mostly that of NH₃ and two alkanes, which it binds too weakly or not at all. In rev-vdW-DF2, 7 differences between them of over 0.2 eV (0.61 on average) were 25% off, and 100% had the right sign. So rev-vdW-DF2 missed our pass mark (0.2 eV and 25%, with differences under 50% off and 85% right in sign). Trends between faces are barely tested. No measured case had a halogen, a precursor or a large ligand, or was on Mo or a compound.", "In all 26 whole reactions that were checked against tabulated enthalpies (of metal halides, carbonyls and RuO₄), all four methods put the way from the gaseous precursor to the film too far uphill, by a mean 1.6 to 1.9 eV a molecule (47% to 57% of the mean size). Their spread doesn't show this error, and how it's shared among the steps is unknown.", "That check is of clean faces. Among spectators only two values were checked, water's binding among O on Ru and CO's barrier to burning among O on Rh (with 0.44 of a layer, against the measured 0.5), and the mean absolute error was 0.18 eV (20% of the mean size) in rev-vdW-DF2, 0.33 (37%) in r²SCAN+rVV10, 0.18 (21%) in optB88-vdW and 0.27 (30%) in RPBE. These are too few for a pass.", "A lower arrangement may exist. A fragment that is no step's reactant has seldom had such a start.", "Of 161 random states and tops on covered faces, a search twice as long from another seed found one lower by over 0.1 eV for 29 (18%), by 1.12 eV at most, and only a higher one for 25. It found one for 1 of the 2 that had none.", "In 14 random cases with no spin in the narrower cells, VASP's r²SCAN+rVV10 gave the saddles' heights over their two ends within 0.008 eV of this program's on average (1.0% of their mean size), and 0.04 eV at worst."], "search": "The learned potential PET-MAD relaxed 72 starts, and then 32 changes to the lowest. Some were set aside, as it bonded to a spectator (20 starts); a spectator broke up (6 starts). Another learned potential relaxed the lowest again. DFT relaxed 4 of the proposed structures.", "reaction": "Ir(solid) + 5 CH4(g) → Ir(cyclo[CCHCHCHCH])* + 8 H2(g)", "its_energy_eV": {"covered": {"rev-vdW-DF2": 5.15, "r²SCAN+rVV10": 5.68, "optB88-vdW": 5.15, "RPBE": 6.99, "range": "1.84 eV, 32% of their mean size (0.53 eV without RPBE)", "signs": "agree"}, "clean": {"rev-vdW-DF2": 6.22, "r²SCAN+rVV10": 6.82, "optB88-vdW": 6.25, "RPBE": 7.44}}, "rise_from_the_clean_face_eV": {"rev-vdW-DF2": -1.07, "r²SCAN+rVV10": -1.14, "optB88-vdW": -1.09, "RPBE": -0.45, "range": "0.69 eV, 74% of their mean size (0.07 eV without RPBE)", "signs": "agree"}, "in_rev-vdW-DF2": {"bonded": "Ir to 2 Al and 1 Ir; C to 1 Ir; Ir to a spectator's Al (×2)", "bonded_on_the_clean_face": "Ir to 2 Al and 1 Ir; C to 1 Ir", "bonds_to_the_slab_Å": {"Ir1–Al(s)": [2.58, 2.6], "Ir1–Ir(s)": [2.86], "C2–Ir(s)": [2.06]}, "own_bonds_Å": {"Ir1–C2": 2.25, "Ir1–C3": 2.28, "C2–C3": 1.46, "Ir1–C5": 2.31, "C3–C5": 1.42, "Ir1–C7": 2.31, "C5–C7": 1.44, "Ir1–C9": 2.29, "C2–C9": 1.46, "C7–C9": 1.42}, "bader_charge_e": -1.88, "bader_charges_e": {"Ir1": -1.63, "C2": -0.23, "C3": -0.09, "C5": -0.09, "C7": -0.08, "C9": -0.08}, "work_function_eV": {"the_layer_alone": 5.48, "with_it": 4.87}, "wavenumbers_cm-1": "99 111 124 125 178 225 300 309 365 545 601 774 791 804 838 857 892 963 995 1024 1104 1129 1241 1303 1355 1378 3142 3153 3223 3233", "to_the_nearest_spectators_Å": ["Ir1–Al(l) 2.46", "Ir1–Al(l) 2.48", "H10–Al(l) 2.44", "H4–Al(l) 2.45"], "structure_Å": "Ir1 0.00 0.00 2.01; C2 -1.81 1.33 2.08; C3 -0.77 1.98 2.86; H4 -0.30 2.91 2.59; C5 -0.40 1.17 3.97; H6 0.36 1.42 4.71; C7 -1.25 0.01 3.96; H8 -1.26 -0.80 4.69; C9 -2.12 0.13 2.85; H10 -2.87 -0.59 2.57; Al(s) 0.69 1.55 0.04; Al(s) -1.20 -1.13 0.02; Ir(s) 1.55 -1.04 -0.15; Ir(s) -1.96 1.44 0.03; Al(l) 2.45 0.14 1.92; Al(l) 0.58 -2.41 1.86; Al(l) -4.66 -2.12 1.91; Al(l) 0.42 5.14 1.89"}, "doubts": ["Some of these results are doubtful; see the notes after them."], "notes_on_the_results": {"doubts": ["In rev-vdW-DF2 2 of 4 starts of Ir(cyclo[CCHCHCHCH])* didn't stay as they were. The lowest of those bonded to a spectator, or changed or pushed off one, 0.14 eV above the given state."]}, "run_times": ["a search for a fragment's layers with the learned potential PET-MAD (86 atoms): 1,811 s on 16 vCPUs (AMD EPYC).", "anneals by molecular dynamics, and relaxations with a learned potential, and not DFT (74 atoms): 81 s on one shared H100.", "relaxations with a learned potential, and not DFT, 2 runs (74 to 84 atoms): 1 s each on one shared H100.", "rev-vdW-DF2 relaxation of a slab in our DFT code, 9 runs (74 to 84 atoms): 66 to 581 s each on 16 vCPUs (AMD EPYC, Intel Xeon).", "rev-vdW-DF2 single point on a slab in our DFT code, with a search for lower electronic states, 4 runs (74 to 84 atoms): 71 to 386 s each on 16 vCPUs (AMD EPYC, Intel Xeon).", "a search for a fragment's poses with the learned potential PET-MAD (74 atoms): 443 s on 16 vCPUs (Intel Xeon).", "a search for a fragment's poses among spectators with the learned potential PET-MAD (84 atoms): 361 s on 16 vCPUs (Intel Xeon).", "r²SCAN+rVV10 single point on a slab in our DFT code, with a search for lower electronic states, 2 runs (74 to 84 atoms): 110 to 152 s each on 16 vCPUs (AMD EPYC).", "optB88-vdW single point on a slab in our DFT code, with a search for lower electronic states, 2 runs (74 to 84 atoms): 42 to 53 s each on 16 vCPUs (AMD EPYC).", "RPBE single point on a slab in our DFT code, with a search for lower electronic states, 2 runs (74 to 84 atoms): 30 to 78 s each on 16 vCPUs (AMD EPYC, Intel Xeon).", "rev-vdW-DF2 force constants of an adsorbate by finite differences in our DFT code, 2 runs (84 atoms): 365 to 755 s each on 16 vCPUs (AMD EPYC, Intel Xeon)."]}